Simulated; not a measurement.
{"material": "amorphous Ti₇₈Ba₂₂ oxide", "family": "optical oxide films and glasses", "design": {"base": "Ti", "second": "Ba", "second_percent": 22, "third": null, "third_percent": 0, "fourth": null, "fourth_percent": 0}, "nominal_atomic_percent": {"Ba": 7.91, "O": 64.03, "Ti": 28.06}, "method": "One cell of this glass, which learned potentials quenched from the melt and DFT then relaxed. One cell's values scatter about the glass's. Springs kept the hot anions from pairing. So fast a quench leaves more disorder than a real glass has, and the composition may really crystallise or unmix. VASP then calculated the cells in r²SCAN+rVV10 at one k-point, without spin. A cell counts as relaxed if no force is over 0.15 eV/Å. A learned potential proposes how the ions follow a strain or a field, and directions in which it slides are pinned. That can leave one cell's modulus a fifth too high. The moduli are Voigt's averages, an upper bound. Neighbours are counted within 1.32 times the cation's usual distance to its three nearest anions, and their means are over the cations. The mean bond length averages each kind of bond's median. The formation energy is from the elements' crystals and molecules, whose runs had their own cutoff and k-meshes, with no correction. The electrons' responses are plain r²SCAN's. The spectrum is of independent electrons on a finer mesh, with the empty bands raised by HSE06's shift. Tauc's line is fitted where α is 30,000 to 200,000 per cm, and no gap is given where it ends well below the cells' lowest transitions. The index is at 633 nm, from ε∞ in a finite field, with that spectrum's dispersion.", "check_against_measurements": {"summary": "Against measurements on dense films and bulk glasses of oxides and oxynitrides, this method's mean error, and its root-mean-square error in a change, were: density 1% low and 5% (45 cases); Young's modulus 18% low and 21% (29 cases); index 1% high and 3% (34 cases); dielectric constant κ 3% low and 37% (76 cases); Tauc gap 13% low and 23% (31 cases, and 1 with no value). Over amorphous materials of all sorts, they were 1% high and 2% for 50 bond lengths, and 1% high and 13% for 53 coordination numbers. No formation energy or thermal conductivity was compared.", "properties": {"density": {"bar": "met", "least_change_taken_as_resolved": "12%"}, "Young's modulus": {"bar": "missed, with an error in a change of 21% (23% among films), against a bar of 11% and 64% for predicting no change", "least_change_taken_as_resolved": "26%"}, "refractive index": {"bar": "missed, with an error in a change of 4.1% among films, against a bar of 3.5% and 19% for predicting no change", "least_change_taken_as_resolved": "7%"}, "dielectric constant κ": {"bar": "missed, with an error in a change of 37% (45% among films), against a bar of 15% and 90% for predicting no change", "least_change_taken_as_resolved": "57%"}, "Tauc gap": {"bar": "missed, with an error in a change of 23%, against a bar of 9% and 39% for predicting no change", "least_change_taken_as_resolved": "26%"}, "mean bond length": {"bar": "missed, with an error in a change of 2.7% among films, against a bar of 2% and 22% for predicting no change", "least_change_taken_as_resolved": "4%"}, "mean coordination number": {"bar": "missed, with an error in a change of 13% (15% among films), against a bar of 10% and 69% for predicting no change", "least_change_taken_as_resolved": "17%"}}}, "atoms_in_the_cell": {"Ba": 8, "O": 64, "Ti": 28}, "density_g_per_cm3": 4.285, "youngs_modulus_gpa": 84.318, "mean_coordination": 6.194, "mean_bond_length_angstrom": 2.216, "formation_energy_ev_per_atom": -3.337, "bulk_modulus_gpa": 65.846, "shear_modulus_gpa": 32.769, "failures": [], "structure_from_the_learned_potential": {"cubic_cell_side_angstrom": 11.023, "positions_angstrom": {"Ba": [[5.905, 0.974, 2.986], [8.023, 4.471, 8.625], [8.371, 7.169, 5.583], [3.983, 2.043, 10.107], [4.705, 7.563, 1.97], [10.204, 3.409, 4.79], [1.855, 8.716, 5.195], [10.262, 3.599, 0.773]], "O": [[10.212, 0.5, 5.757], [1.144, 2.261, 9.865], [5.684, 5.742, 8.97], [4.594, 2.175, 5.649], [2.134, 9.043, 7.943], [6.099, 2.711, 8.112], [3.794, 5.587, 7.005], [9.591, 5.284, 6.699], [5.158, 3.587, 2.507], [11.021, 10.687, 8.473], [5.921, 7.481, 6.599], [0.942, 6.93, 9.183], [8.503, 4.271, 2.656], [4.749, 0.489, 7.972], [4.429, 10.602, 4.671], [1.803, 0.306, 0.885], [2.742, 2.897, 7.464], [6.566, 5.588, 1.329], [0.129, 4.887, 2.871], [4.164, 9.585, 6.797], [2.729, 5.529, 2.378], [8.257, 10.036, 10.368], [1.514, 10.392, 3.2], [2.063, 0.366, 6.141], [6.498, 9.415, 8.618], [10.853, 7.72, 1.238], [0.081, 7.401, 3.716], [4.407, 9.83, 10.389], [2.024, 3.4, 4.527], [1.008, 9.433, 10.529], [0.12, 2.474, 7.294], [2.513, 0.188, 9.18], [6.926, 9.622, 5.03], [6.996, 3.069, 4.412], [8.199, 1.501, 1.247], [7.222, 1.105, 6.398], [3.291, 1.735, 3.025], [2.66, 4.53, 9.511], [10.97, 1.774, 2.674], [6.404, 0.724, 10.221], [8.724, 9.758, 7.134], [8.54, 0.637, 3.753], [4.192, 7.789, 8.777], [8.408, 1.682, 8.962], [7.948, 7.263, 8.276], [4.097, 4.703, 4.65], [9.902, 8.259, 9.626], [4.35, 7.664, 4.618], [9.101, 5.927, 10.854], [2.224, 8.187, 1.935], [6.343, 4.679, 6.403], [6.459, 5.954, 4.125], [3.895, 6.163, 10.918], [0.889, 5.625, 0.48], [6.103, 9.9, 1.49], [9.404, 9.269, 4.458], [10.829, 4.668, 9.001], [1.282, 4.962, 6.703], [8.279, 7.62, 2.306], [10.938, 7.766, 6.997], [10.245, 10.014, 1.977], [10.273, 0.842, 0.0], [2.794, 3.351, 1.124], [6.658, 7.852, 10.709]], "Ti": [[0.897, 0.301, 10.122], [0.533, 8.684, 8.51], [6.653, 1.068, 8.243], [2.634, 5.008, 0.388], [9.53, 0.69, 2.267], [5.155, 5.894, 5.584], [0.013, 5.903, 7.542], [0.41, 0.746, 6.973], [8.472, 10.637, 5.423], [1.151, 9.431, 1.384], [6.828, 4.512, 3.027], [8.462, 0.805, 10.526], [3.719, 9.866, 8.692], [2.816, 4.04, 6.035], [9.794, 8.438, 2.897], [5.24, 9.005, 5.454], [3.881, 0.498, 6.176], [0.949, 6.296, 2.384], [1.221, 3.44, 8.531], [7.698, 6.778, 0.763], [6.213, 9.849, 10.793], [6.246, 2.843, 6.007], [6.091, 7.557, 8.484], [3.41, 3.68, 3.01], [3.902, 5.975, 8.946], [8.407, 9.014, 8.711], [10.693, 6.882, 10.59], [1.716, 1.0, 2.592]]}}, "structure_relaxed_by_dft": {"cubic_cell_side_angstrom": 11.03, "positions_angstrom": {"Ba": [[5.925, 0.977, 3.004], [8.025, 4.494, 8.635], [8.374, 7.146, 5.566], [3.983, 2.058, 10.094], [4.714, 7.555, 1.978], [10.205, 3.378, 4.793], [1.862, 8.734, 5.211], [10.289, 3.593, 0.768]], "O": [[10.223, 0.503, 5.76], [1.134, 2.266, 9.882], [5.683, 5.747, 8.985], [4.558, 2.223, 5.692], [2.132, 9.059, 7.948], [6.068, 2.761, 8.141], [3.814, 5.561, 7.015], [9.617, 5.269, 6.684], [5.153, 3.583, 2.503], [11.026, 10.692, 8.481], [5.923, 7.493, 6.591], [0.964, 6.941, 9.195], [8.507, 4.273, 2.651], [4.763, 0.496, 7.98], [4.433, 10.627, 4.682], [1.807, 0.308, 0.877], [2.73, 2.885, 7.505], [6.551, 5.594, 1.325], [0.127, 4.901, 2.878], [4.162, 9.602, 6.799], [2.735, 5.53, 2.385], [8.274, 10.036, 10.357], [1.524, 10.395, 3.199], [2.065, 0.366, 6.156], [6.502, 9.389, 8.638], [10.842, 7.721, 1.231], [0.09, 7.426, 3.706], [4.414, 9.823, 10.386], [2.035, 3.391, 4.542], [0.992, 9.443, 10.533], [0.112, 2.469, 7.307], [2.513, 0.197, 9.187], [6.929, 9.649, 5.042], [6.976, 3.091, 4.414], [8.2, 1.494, 1.247], [7.201, 1.169, 6.418], [3.301, 1.726, 3.033], [2.654, 4.529, 9.533], [10.98, 1.764, 2.668], [6.418, 0.711, 10.222], [8.729, 9.759, 7.125], [8.544, 0.646, 3.756], [4.188, 7.786, 8.752], [8.403, 1.708, 8.967], [7.944, 7.254, 8.268], [4.096, 4.709, 4.654], [9.907, 8.228, 9.602], [4.351, 7.672, 4.627], [9.104, 5.919, 10.865], [2.22, 8.179, 1.903], [6.368, 4.713, 6.413], [6.452, 5.949, 4.119], [3.887, 6.18, 10.922], [0.898, 5.636, 0.483], [6.112, 9.912, 1.493], [9.423, 9.266, 4.46], [10.84, 4.694, 9.013], [1.303, 4.94, 6.726], [8.273, 7.606, 2.341], [10.964, 7.757, 6.991], [10.251, 10.015, 1.976], [10.274, 0.836, 0.003], [2.764, 3.349, 1.139], [6.682, 7.863, 10.743]], "Ti": [[0.892, 0.304, 10.128], [0.534, 8.668, 8.517], [6.644, 1.123, 8.247], [2.634, 5.005, 0.387], [9.534, 0.688, 2.262], [5.148, 5.91, 5.58], [0.025, 5.897, 7.53], [0.413, 0.743, 6.989], [8.529, 10.608, 5.389], [1.152, 9.44, 1.375], [6.826, 4.509, 3.02], [8.466, 0.803, 10.524], [3.71, 9.871, 8.692], [2.85, 4.012, 6.05], [9.806, 8.424, 2.875], [5.245, 9.026, 5.453], [3.886, 0.513, 6.187], [0.96, 6.299, 2.379], [1.212, 3.443, 8.539], [7.708, 6.773, 0.777], [6.221, 9.85, 10.8], [6.237, 2.88, 6.02], [6.091, 7.551, 8.464], [3.408, 3.676, 3.014], [3.901, 5.982, 8.963], [8.409, 9.018, 8.703], [10.7, 6.868, 10.593], [1.727, 0.997, 2.586]]}}, "run_times": ["melt and quench on the learned potential PET-MAD-S 1.6 (with VASP's single points, to correct its pressure), 6 runs (100 atoms): 7,507 to 10,446 s each on 4 vCPUs (AMD EPYC).", "r²SCAN+rVV10 relaxation in VASP, 6 runs (100 atoms): 518 to 2,250 s each on 16 vCPUs (AMD EPYC).", "r²SCAN response to a field in VASP, 4 runs (100 atoms): 1,205 to 2,355 s each on 16 vCPUs (AMD EPYC, Intel Xeon).", "r²SCAN+rVV10 force constants in VASP, 4 runs (100 atoms): 703 to 1,809 s each on 16 vCPUs (AMD EPYC, Intel Xeon).", "r²SCAN+rVV10 elastic constants in VASP, 6 runs (100 atoms): 1,499 to 3,909 s each on 16 vCPUs (AMD EPYC).", "HSE06 levels in VASP, 4 runs (100 atoms): 213 to 497 s each on 16 vCPUs (AMD EPYC, Intel Xeon).", "r²SCAN optical spectrum in VASP, 4 runs (100 atoms): 784 to 1,195 s each on 16 vCPUs (AMD EPYC)."]}